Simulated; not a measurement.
{"subject": "A step of wet etching: the Si–O bond of Si(OSiH₃)(OH)₂–OH, attacked in water by H₂F₃⁻, with 3 further water molecules", "context": "The cluster is a free molecule that stands for one site of SiO₂, with no lattice to hold it. The etchant is met in concentrated HF. Clusters and etchants are crossed systematically, so this needn't be a workable etch, and one step's rate isn't a film's etch rate.", "cluster_smiles": "O[Si:1](O)(O[SiH3])[OH:2]", "etchant_smiles": "[F-:3].F.F", "numbered_atoms": "1 is the centre, 2 leaves it, and 3 or an atom like it attacks. Protons on N, O, S and halogens are free to move, so the names are of the starting forms.", "total_charge": -1, "method": {"search": "A learned potential (OrbMol-v2), with a correction for the solvent that we fitted to DFT, searched at random for the complexes, intermediates and saddles, with protons passing directly or by way of the other molecules. It kept only paths on which the named etchant breaks the named bond, though a water may bind the centre too, and which leave the cluster's other bonds whole. So an attack by another of the molecules, on another bond or on a capping group may be faster. Most of that search ran on a quicker network that we taught to copy the potential, which then refined the lowest. All structures are closed shells, so no path by way of radicals, or of the solid's own electrons and holes, was searched.", "structures_and_vibrations": "B3LYP-D4 in PySCF, in a C-PCM continuum of water with SMD's radii (but at least 2 Å for metals), then converged the lowest candidates, followed each saddle downhill to both its ends by relaxations in short steps, and gave the vibrations, by differences of its forces. Its basis is def2-SVP on H to F, and def2-TZVP on heavier atoms without the main groups' f functions, with diffuse functions on N, chalcogens and halogens. Every structure, vibration and energy here is from DFT or beyond. ", "energies": "Final energies are single points by PySCF, in the def2-TZVPD basis with density fitting, in SMD's continuum of water at 25 °C, with SMD18's radii for Br and I and at least 2 Å for each metal. Elements past Kr have def2's scalar-relativistic core potentials, and there is no other relativity, no spin–orbit coupling and no counterpoise correction. The second continuum is C-PCM, with 1.2 times the van der Waals radii (1.32 Å for H, and at least 2.4 Å for metals) and no surface tensions. The values in a vacuum are on the same structures. There most ions with two or more negative charges don't bind their last electrons, which only the basis holds in. CCSD(T) is a composite estimate of its basis limit in a vacuum, with ωB97M-V's solvation energy added: Hartree–Fock in quadruple zeta, MP2's correlation extrapolated from triple and quadruple zeta (both by PySCF), and Psi4's DLPNO-CCSD(T) less its local MP2 in triple zeta, with its normal cut-offs, but for a tight one on pairs and looser ones on triples. The bases are jun-cc-pV(n+d)Z for H, B to F and Al to Cl, cc-pwCVnZ for the d block, and aug-cc-pwCVnZ less its highest diffuse shell for the heavier p block, with core potentials from Cu on. The d block's outer cores and the heavier p block's d shells are correlated, and other cores are frozen. On 14 small reactions of ours, the local approximation was 0.014 eV (0.6% of their mean size) from canonical CCSD(T) on average, and at most 0.04 eV (3%), and bound every complex a little too weakly.", "charges_and_bond_orders": "Charges, Wiberg's bond orders (both in intrinsic atomic orbitals) and frontier levels are ωB97M-V's in SMD. Atoms are numbered by their lines in that point's own structure, and angles are in degrees.", "free_energies": "A free energy adds to each method's energy the zero-point and thermal terms of a rigid rotor and harmonic oscillator, with Grimme's free-rotor entropy for soft modes, at 1 mol/L. Each state is the lowest arrangement that was found for it, with no symmetry number or entropy of conformers, so values are for one bond. Changes of conformer and of hydrogen bonds, the moves of protons away from an intermediate's centre or within the reactants' and products' complexes, and a metal's uptake of water are all taken to be fast.", "barriers_and_rates": "The barrier is the largest rise in free energy along the path, from the separate reactants, their complex, or any intermediate that is reached before that rise's top. B3LYP-D4, with estimated thermal terms, judges which minima off the path are so reached. But where such a minimum seemed deep enough to raise the barrier, and its way in lay within about 30 kJ/mol of that top, ωB97M-V at 25 °C settles it for all methods. Every method's barrier is along the path that is lowest by ωB97M-V, which needn't be its own lowest. Rates are Eyring's, with no tunnelling or recrossing. The continuum is that of pure water at 25 °C at every temperature, which is a rough stand-in for a hot or concentrated bath, and its own entropy is counted in the energy. Bringing molecules together costs a gas's entropy here, so a barrier from the separate reactants probably grows too fast with temperature, by roughly 15 kJ/mol in 100 K, and these rates give no reliable activation energy."}, "known_errors": "These calculations missed their check against measurements, in every method. On 31 measured rates of molecules in water, ωB97M-V's barriers are 13 kJ/mol (17%) off on average, which is over a hundredfold in rate. It orders 49 of 53 clearly different pairs of molecules' rates rightly, but its differences are about as far off as the measured ones are large. Against 19 etch rates of Si, Ge and their compounds, each taken as one site's barrier, it's 27 kJ/mol (30%) off, and orders only 16 of 21 clear pairs rightly, so it doesn't predict selectivities. Its 22 activation energies are 30 kJ/mol (51%) too low on average. No molecule tested an oxidation, fluoride's attack on Si, or any bond of Si or Ge but Si–O, and nothing tested HfO₂, ZrO₂, a low-k film or any III–V compound but AlN. For Si–O bonds, ωB97M-V's barriers are 13 kJ/mol (19%) too high on average for four methylsiloxanes with H₃O⁺ and OH⁻, but 30 (30%) too low against six etch rates of silica. In our own tests, three new searches in place of the one, with an earlier and less thorough way of following them up, moved 102 barriers by 4 kJ/mol (6%) on average, 13 of them by over 10, and by at most 26. Converging and vibrating the structures again in a triple-zeta basis on every atom moved 21 smaller cases' barriers by 1.2 kJ/mol (1.4%) on average, and by at most 4. The forces leave out the grid's response. Adding it, on a finer grid, moved 34 structures' free energies by 0.3 kJ/mol on average (0.4% of a typical barrier), and by at most 3.", "separate_reactants": {"about": "The zero of every level is the cluster alone at 1 mol/L, and the etchant together with its waters at 1 mol/L, each in the continuum.", "cluster": {"centre": "Si2", "centre's_charge": 1.97, "centre's_neighbours": [{"atoms": "Si2–O4", "group": "OH, which leaves", "length_ang": 1.633, "bond_order": 0.75, "charge": -0.91, "hydrogen_bonds_accepted": 0}, {"atoms": "Si2–O1", "group": "OH", "length_ang": 1.633, "bond_order": 0.75, "charge": -0.91, "hydrogen_bonds_accepted": 0, "angle_from_the_leaving_atom": 102}, {"atoms": "Si2–O3", "group": "OH", "length_ang": 1.638, "bond_order": 0.75, "charge": -0.92, "hydrogen_bonds_accepted": 0, "angle_from_the_leaving_atom": 113}, {"atoms": "Si2–O5", "group": "O(Si)", "length_ang": 1.618, "bond_order": 0.72, "charge": -1.03, "hydrogen_bonds_accepted": 0, "angle_from_the_leaving_atom": 112}], "highest_filled_eV": -11.136, "lowest_empty_eV": 0.59}, "etchant_with_its_waters": {"molecules": "HF₂⁻ + HF + 3 H₂O", "highest_filled_eV": -11.493}}, "mechanism": "associative: the centre takes a new group, and the bond breaks afterwards", "lowest_path_found": [{"point": "the reactants' complex", "molecules": "Si₂H₆O₄ + HF₂⁻ + HF + 3 H₂O", "free_energy_at_25_C_kJ_per_mol": {"ωB97M-V": 6.8, "PBE0-D3(BJ)": 4.9, "r²SCAN-D4": -4.2, "LC-ωPBE-D3(BJ)": 13.5, "ωB97M-V in C-PCM": 10.2}, "energy_without_thermal_terms_by_ωB97M-V_kJ_per_mol": -64.0, "centre": "Si2", "centre's_charge": 1.94, "centre's_neighbours": [{"atoms": "Si2–O6", "group": "OH, which leaves", "length_ang": 1.64, "bond_order": 0.73, "charge": -0.92, "hydrogen_bonds_accepted": 1}, {"atoms": "Si2–O1", "group": "OH", "length_ang": 1.635, "bond_order": 0.76, "charge": -0.93, "hydrogen_bonds_accepted": 0, "angle_from_the_leaving_atom": 111}, {"atoms": "Si2–O3", "group": "OH", "length_ang": 1.635, "bond_order": 0.76, "charge": -0.93, "hydrogen_bonds_accepted": 0, "angle_from_the_leaving_atom": 108}, {"atoms": "Si2–O4", "group": "O(Si)", "length_ang": 1.62, "bond_order": 0.73, "charge": -1.02, "hydrogen_bonds_accepted": 0, "angle_from_the_leaving_atom": 112}]}, {"point": "saddle 1", "what": "Between the two ends of its descents, Si2–F7 forms and H20 moves from F9 to O3.", "unstable_mode_per_cm": "152i", "that_mode_mostly_changes": ["Si2–F7"], "free_energy_at_25_C_kJ_per_mol": {"ωB97M-V": 45.4, "PBE0-D3(BJ)": 53.9, "r²SCAN-D4": 44.8, "LC-ωPBE-D3(BJ)": 55.5, "ωB97M-V in C-PCM": 47.8}, "energy_without_thermal_terms_by_ωB97M-V_kJ_per_mol": -25.2, "centre": "Si2", "centre's_charge": 1.92, "centre's_neighbours": [{"atoms": "Si2–O6", "group": "OH, which leaves", "length_ang": 1.656, "bond_order": 0.71, "charge": -0.89, "hydrogen_bonds_accepted": 1}, {"atoms": "Si2–O1", "group": "OH", "length_ang": 1.646, "bond_order": 0.75, "charge": -0.91, "hydrogen_bonds_accepted": 0, "angle_from_the_leaving_atom": 118}, {"atoms": "Si2–O3", "group": "OH", "length_ang": 1.691, "bond_order": 0.61, "charge": -0.85, "hydrogen_bonds_accepted": 1, "angle_from_the_leaving_atom": 99}, {"atoms": "Si2–O4", "group": "O(Si)", "length_ang": 1.633, "bond_order": 0.71, "charge": -1.02, "hydrogen_bonds_accepted": 0, "angle_from_the_leaving_atom": 117}, {"atoms": "Si2–F7", "group": "F", "length_ang": 2.193, "bond_order": 0.21, "charge": -0.63, "hydrogen_bonds_accepted": 1, "angle_from_the_leaving_atom": 80}], "other_changing_bonds": [{"atoms": "O3–H20", "length_ang": 1.363, "bond_order": 0.28}, {"atoms": "F9–H20", "length_ang": 1.033, "bond_order": 0.53}]}, {"point": "intermediate 1", "what": "an adduct", "molecules": "Si₂H₇O₄F + F⁻ + HF + 3 H₂O", "free_energy_at_25_C_kJ_per_mol": {"PBE0-D3(BJ)": 31.5, "r²SCAN-D4": 16.4, "LC-ωPBE-D3(BJ)": 34.7, "ωB97M-V in C-PCM": 32.7}, "energy_without_thermal_terms_by_ωB97M-V_kJ_per_mol": -54.7, "note": "It's the same molecule as intermediate 2, but for its conformer and any protons away from the centre, with a like group named as the one that leaves. So no saddle need be crossed between them.", "centre": "Si2", "centre's_charge": 1.92, "centre's_neighbours": [{"atoms": "Si2–O6", "group": "OH, which leaves", "length_ang": 1.647, "bond_order": 0.76, "charge": -0.93, "hydrogen_bonds_accepted": 0}, {"atoms": "Si2–O1", "group": "OH", "length_ang": 1.683, "bond_order": 0.67, "charge": -0.88, "hydrogen_bonds_accepted": 1, "angle_from_the_leaving_atom": 120}, {"atoms": "Si2–O3", "group": "OH₂", "length_ang": 1.887, "bond_order": 0.41, "charge": -0.73, "hydrogen_bonds_accepted": 0, "angle_from_the_leaving_atom": 90}, {"atoms": "Si2–O4", "group": "O(Si)", "length_ang": 1.659, "bond_order": 0.67, "charge": -1.03, "hydrogen_bonds_accepted": 0, "angle_from_the_leaving_atom": 122}, {"atoms": "Si2–F7", "group": "F", "length_ang": 1.708, "bond_order": 0.5, "charge": -0.64, "hydrogen_bonds_accepted": 0, "angle_from_the_leaving_atom": 91}]}, {"point": "intermediate 2", "what": "an adduct", "molecules": "Si₂H₇O₄F + HF₂⁻ + 3 H₂O", "free_energy_at_25_C_kJ_per_mol": {"ωB97M-V": 16.4, "PBE0-D3(BJ)": 24.4, "r²SCAN-D4": 13.2, "LC-ωPBE-D3(BJ)": 26.1, "ωB97M-V in C-PCM": 23.6}, "energy_without_thermal_terms_by_ωB97M-V_kJ_per_mol": -64.7, "note": "It's the same molecule as intermediate 1, but for its conformer and any protons away from the centre, with a like group named as the one that leaves. So no saddle need be crossed between them.", "centre": "Si2", "centre's_charge": 1.92, "centre's_neighbours": [{"atoms": "Si2–O6", "group": "OH₂, which leaves", "length_ang": 1.859, "bond_order": 0.42, "charge": -0.72, "hydrogen_bonds_accepted": 0}, {"atoms": "Si2–O1", "group": "OH", "length_ang": 1.669, "bond_order": 0.7, "charge": -0.89, "hydrogen_bonds_accepted": 1, "angle_from_the_leaving_atom": 87}, {"atoms": "Si2–O3", "group": "OH", "length_ang": 1.673, "bond_order": 0.69, "charge": -0.88, "hydrogen_bonds_accepted": 1, "angle_from_the_leaving_atom": 89}, {"atoms": "Si2–O4", "group": "O(Si)", "length_ang": 1.653, "bond_order": 0.68, "charge": -1.03, "hydrogen_bonds_accepted": 0, "angle_from_the_leaving_atom": 87}, {"atoms": "Si2–F7", "group": "F", "length_ang": 1.714, "bond_order": 0.5, "charge": -0.64, "hydrogen_bonds_accepted": 0, "angle_from_the_leaving_atom": 179}]}, {"point": "saddle 2", "what": "Between the two ends of its descents, Si2–O6 breaks.", "unstable_mode_per_cm": "144i", "that_mode_mostly_changes": ["Si2–O6"], "free_energy_at_25_C_kJ_per_mol": {"ωB97M-V": 18.2, "PBE0-D3(BJ)": 28.4, "r²SCAN-D4": 16.6, "LC-ωPBE-D3(BJ)": 31.4, "ωB97M-V in C-PCM": 22.7}, "energy_without_thermal_terms_by_ωB97M-V_kJ_per_mol": -55.6, "centre": "Si2", "centre's_charge": 1.94, "centre's_neighbours": [{"atoms": "Si2–O6", "group": "OH₂, which leaves", "length_ang": 2.259, "bond_order": 0.22, "charge": -0.76, "hydrogen_bonds_accepted": 0}, {"atoms": "Si2–O1", "group": "OH", "length_ang": 1.629, "bond_order": 0.78, "charge": -0.94, "hydrogen_bonds_accepted": 0, "angle_from_the_leaving_atom": 87}, {"atoms": "Si2–O3", "group": "OH", "length_ang": 1.646, "bond_order": 0.74, "charge": -0.91, "hydrogen_bonds_accepted": 0, "angle_from_the_leaving_atom": 81}, {"atoms": "Si2–O4", "group": "O(Si)", "length_ang": 1.637, "bond_order": 0.69, "charge": -1.03, "hydrogen_bonds_accepted": 0, "angle_from_the_leaving_atom": 81}, {"atoms": "Si2–F7", "group": "F", "length_ang": 1.657, "bond_order": 0.55, "charge": -0.62, "hydrogen_bonds_accepted": 0, "angle_from_the_leaving_atom": 175}]}, {"point": "the products' complex", "molecules": "Si₂H₅O₃F + HF₂⁻ + 4 H₂O", "free_energy_at_25_C_kJ_per_mol": {"ωB97M-V": -2.4, "PBE0-D3(BJ)": -3.0, "r²SCAN-D4": -9.8, "LC-ωPBE-D3(BJ)": 6.8, "ωB97M-V in C-PCM": 4.2}, "energy_without_thermal_terms_by_ωB97M-V_kJ_per_mol": -78.3, "centre": "Si2", "centre's_charge": 1.99, "centre's_neighbours": [{"atoms": "Si2–O6", "group": "OH₂, which leaves", "length_ang": 3.6, "bond_order": 0, "charge": -0.8, "hydrogen_bonds_accepted": 1}, {"atoms": "Si2–O1", "group": "OH", "length_ang": 1.617, "bond_order": 0.79, "charge": -0.93, "hydrogen_bonds_accepted": 1}, {"atoms": "Si2–O3", "group": "OH", "length_ang": 1.611, "bond_order": 0.81, "charge": -0.94, "hydrogen_bonds_accepted": 0}, {"atoms": "Si2–O4", "group": "O(Si)", "length_ang": 1.629, "bond_order": 0.71, "charge": -1.02, "hydrogen_bonds_accepted": 1}, {"atoms": "Si2–F7", "group": "F", "length_ang": 1.611, "bond_order": 0.62, "charge": -0.59, "hydrogen_bonds_accepted": 0}]}], "barrier": {"at_25_C_kJ_per_mol": {"ωB97M-V": 45.4, "PBE0-D3(BJ)": 53.9, "r²SCAN-D4": 49.0, "LC-ωPBE-D3(BJ)": 55.5, "ωB97M-V in C-PCM": 47.8}, "range_over_the_methods_kJ_per_mol": 10.1, "that_range_as_percent_of_ωB97M-V's_barrier": 22, "by_ωB97M-V_it_runs": "from the separate reactants to saddle 1", "its_parts_by_ωB97M-V_kJ_per_mol": {"energy_in_a_vacuum": -89.4, "the_continuum": 64.2, "zero_point_energy": 13.7, "thermal_enthalpy": -1.1, "minus_T_times_entropy": 58.1}, "the_same_rise_by_the_structures'_B3LYP-D4_kJ_per_mol": 56.8}, "rates": [{"celsius": 25, "barrier_by_ωB97M-V_kJ_per_mol": 45.4, "log10_of_the_rate_per_second_with_1_mol_per_L_of_etchant": {"ωB97M-V": 4.8, "PBE0-D3(BJ)": 3.4, "r²SCAN-D4": 4.2, "LC-ωPBE-D3(BJ)": 3.1, "ωB97M-V in C-PCM": 4.4}, "log10_of_the_dilute_rate_constant_from_the_separate_reactants_by_ωB97M-V_L_per_mol_s": 4.8}, {"celsius": 80, "barrier_by_ωB97M-V_kJ_per_mol": 56.3, "log10_of_the_rate_per_second_with_1_mol_per_L_of_etchant": {"ωB97M-V": 4.5, "PBE0-D3(BJ)": 3.3, "r²SCAN-D4": 4.6, "LC-ωPBE-D3(BJ)": 3.1, "ωB97M-V in C-PCM": 4.2}}], "another_path": {"mechanism": "associative: the centre takes a new group, and the bond breaks afterwards", "points": ["the reactants' complex", {"point": "saddle 3", "what": "Between the two ends of its descents, Si2–F7 forms.", "unstable_mode_per_cm": "160i", "that_mode_mostly_changes": ["Si2–F7"], "free_energy_at_25_C_kJ_per_mol": {"ωB97M-V": 45.6, "PBE0-D3(BJ)": 47.6, "r²SCAN-D4": 35.7, "LC-ωPBE-D3(BJ)": 52.9, "ωB97M-V in C-PCM": 52.2}, "energy_without_thermal_terms_by_ωB97M-V_kJ_per_mol": -30.9, "centre": "Si2", "centre's_charge": 1.91, "centre's_neighbours": [{"atoms": "Si2–O6", "group": "OH, which leaves", "length_ang": 1.659, "bond_order": 0.7, "charge": -0.89, "hydrogen_bonds_accepted": 1}, {"atoms": "Si2–O1", "group": "OH", "length_ang": 1.645, "bond_order": 0.75, "charge": -0.91, "hydrogen_bonds_accepted": 0, "angle_from_the_leaving_atom": 118}, {"atoms": "Si2–O3", "group": "OH", "length_ang": 1.661, "bond_order": 0.7, "charge": -0.88, "hydrogen_bonds_accepted": 1, "angle_from_the_leaving_atom": 117}, {"atoms": "Si2–O4", "group": "O(Si)", "length_ang": 1.652, "bond_order": 0.66, "charge": -1.03, "hydrogen_bonds_accepted": 0, "angle_from_the_leaving_atom": 100}, {"atoms": "Si2–F7", "group": "F", "length_ang": 2.263, "bond_order": 0.2, "charge": -0.7, "hydrogen_bonds_accepted": 1, "angle_from_the_leaving_atom": 80}]}, {"point": "intermediate 3", "what": "an adduct", "molecules": "Si₂H₆O₄F⁻ + 2 HF + 3 H₂O", "free_energy_at_25_C_kJ_per_mol": {"ωB97M-V": 30.9, "PBE0-D3(BJ)": 33.9, "r²SCAN-D4": 21.5, "LC-ωPBE-D3(BJ)": 39.1, "ωB97M-V in C-PCM": 39.1}, "energy_without_thermal_terms_by_ωB97M-V_kJ_per_mol": -49.8, "centre": "Si2", "centre's_charge": 1.9, "centre's_neighbours": [{"atoms": "Si2–O6", "group": "OH, which leaves", "length_ang": 1.69, "bond_order": 0.66, "charge": -0.89, "hydrogen_bonds_accepted": 1}, {"atoms": "Si2–O1", "group": "OH", "length_ang": 1.674, "bond_order": 0.71, "charge": -0.92, "hydrogen_bonds_accepted": 0, "angle_from_the_leaving_atom": 120}, {"atoms": "Si2–O3", "group": "OH", "length_ang": 1.696, "bond_order": 0.65, "charge": -0.88, "hydrogen_bonds_accepted": 1, "angle_from_the_leaving_atom": 120}, {"atoms": "Si2–O4", "group": "O(Si)", "length_ang": 1.724, "bond_order": 0.57, "charge": -1.05, "hydrogen_bonds_accepted": 0, "angle_from_the_leaving_atom": 92}, {"atoms": "Si2–F7", "group": "F", "length_ang": 1.784, "bond_order": 0.43, "charge": -0.63, "hydrogen_bonds_accepted": 1, "angle_from_the_leaving_atom": 88}]}, {"point": "saddle 4", "what": "Between the two ends of its descents, H25 moves from F9 to O6.", "unstable_mode_per_cm": "210i", "that_mode_mostly_changes": ["O6–H25", "F9–H25"], "free_energy_at_25_C_kJ_per_mol": {"ωB97M-V": 34.9, "r²SCAN-D4": 27.9, "LC-ωPBE-D3(BJ)": 47.0, "ωB97M-V in C-PCM": 43.9}, "energy_without_thermal_terms_by_ωB97M-V_kJ_per_mol": -41.9, "centre": "Si2", "centre's_charge": 1.91, "centre's_neighbours": [{"atoms": "Si2–O6", "group": "OH₂, which leaves", "length_ang": 1.885, "bond_order": 0.41, "charge": -0.73, "hydrogen_bonds_accepted": 1}, {"atoms": "Si2–O1", "group": "OH", "length_ang": 1.678, "bond_order": 0.69, "charge": -0.89, "hydrogen_bonds_accepted": 1, "angle_from_the_leaving_atom": 87}, {"atoms": "Si2–O3", "group": "OH", "length_ang": 1.651, "bond_order": 0.75, "charge": -0.93, "hydrogen_bonds_accepted": 0, "angle_from_the_leaving_atom": 90}, {"atoms": "Si2–O4", "group": "O(Si)", "length_ang": 1.662, "bond_order": 0.67, "charge": -1.03, "hydrogen_bonds_accepted": 0, "angle_from_the_leaving_atom": 87}, {"atoms": "Si2–F7", "group": "F", "length_ang": 1.71, "bond_order": 0.5, "charge": -0.64, "hydrogen_bonds_accepted": 0, "angle_from_the_leaving_atom": 179}], "other_changing_bonds": [{"atoms": "O6–H25", "length_ang": 1.196, "bond_order": 0.43}, {"atoms": "F9–H25", "length_ang": 1.158, "bond_order": 0.39}]}, "intermediate 2", "saddle 2", "the products' complex"], "barrier_at_25_C_kJ_per_mol": {"ωB97M-V": 45.6, "PBE0-D3(BJ)": 47.6, "r²SCAN-D4": 39.9, "LC-ωPBE-D3(BJ)": 52.9, "ωB97M-V in C-PCM": 52.2}}, "net_reaction": {"about": "That bond's reaction with the neutral reagent, between separate molecules in the continuum with no explicit water, each at 1 mol/L but for water, which is pure. Against eight measured equilibria, ωB97M-V's net reactions are 28 kJ/mol (109%) too favourable for the four in which HF replaces a borate's OH, and 6 (47%) off on average for the rest. Against the NBS tables (Wagman et al., J. Phys. Chem. Ref. Data 11, Suppl. 2, 1982), ωB97M-V in SMD hydrates a lone HF 14 kJ/mol (43%) too weakly, and a water 4 kJ/mol (16%) too strongly, which by itself makes the side with HF too high.", "smiles": "F + O[Si](O)(O)O[SiH3] >> O + O[Si](O)(F)O[SiH3]", "free_energy_at_25_C_kJ_per_mol": {"ωB97M-V": -33.0, "PBE0-D3(BJ)": -31.6, "r²SCAN-D4": -34.9, "LC-ωPBE-D3(BJ)": -31.8, "CCSD(T)": -34.0, "ωB97M-V in C-PCM": -30.7}, "energy_without_thermal_terms_by_ωB97M-V_kJ_per_mol": -41.0}, "other_saddles_or_held_points": {"about": "These are the structures' own B3LYP-D4 energies, with no thermal terms, above the reactants' complex. None is on the paths above.", "list": [{"between": ["intermediate 3", "intermediate 1"], "is_a_saddle": true, "energy_kJ_per_mol": 45.1, "changing_bonds_ang": ["O–H 1.18", "F–H 1.16"]}, {"between": ["the reactants' complex", "intermediate 2"], "is_a_saddle": true, "energy_kJ_per_mol": 59.0, "changing_bonds_ang": ["Si–F 2.19", "O–H 1.36", "F–H 1.03"]}]}, "starts_in_the_search": 9139, "series": ["Si–OH, with OH or OSiH₃ on the centre, in which what changes is the number of OSiH₃ groups on the centre", "Si(OSiH₃)(OH)₂–OH with each etchant"], "structures_ang": {"the separate cluster": ["O -1.291 1.929 0.038", "Si -0.788 0.436 0.470", "O 0.247 0.451 1.739", "O -2.203 -0.311 0.795", "O 0.019 -0.307 -0.720", "Si 1.414 -0.958 -1.309", "H -0.630 2.605 -0.171", "H -0.037 0.858 2.571", "H -2.192 -1.245 1.052", "H 2.207 0.100 -1.977", "H 2.203 -1.549 -0.201", "H 1.050 -2.008 -2.287"], "the reactants' complex": ["O -0.139 -1.863 -0.838", "Si -0.959 -1.137 0.377", "O -2.404 -0.541 -0.102", "O -1.259 -2.279 1.485", "Si -1.184 -2.761 3.057", "O -0.089 0.102 1.008", "F 1.399 3.517 -0.878", "F -1.792 1.204 -2.118", "F 0.017 -0.014 -2.809", "O 2.527 0.066 0.663", "O 2.349 1.087 -1.849", "O -0.654 2.560 -0.084", "H 0.016 -1.303 -1.632", "H -2.372 0.117 -0.831", "H -2.529 -2.645 3.668", "H -0.741 -4.173 3.092", "H -0.222 -1.913 3.802", "H 0.912 0.047 0.940", "H -0.882 0.609 -2.503", "H 0.511 3.113 -0.528", "H 2.905 -0.827 0.644", "H 2.540 0.379 -0.281", "H 2.093 1.997 -1.596", "H 1.532 0.701 -2.231", "H -0.437 1.734 0.417", "H -1.138 2.222 -0.874"], "saddle 1": ["O -1.673 0.743 -1.599", "Si -0.351 0.613 -0.627", "O -1.145 0.145 0.790", "O 0.333 1.977 -0.045", "Si 1.361 3.161 -0.558", "O 0.634 -0.705 -0.812", "F 0.709 1.186 -2.460", "F 0.238 2.360 -4.452", "F -0.105 0.250 2.947", "O 0.282 -3.085 0.594", "O -2.307 -2.262 0.790", "O 1.037 -2.250 3.148", "H -1.480 0.957 -2.524", "H -1.663 -0.707 0.757", "H 2.684 2.616 -0.938", "H 0.784 3.944 -1.674", "H 1.542 4.065 0.605", "H 1.184 -0.666 -1.610", "H 0.432 1.866 -3.598", "H -0.551 0.224 2.015", "H 0.581 -2.853 1.504", "H 0.490 -2.285 0.062", "H -1.426 -2.712 0.694", "H -2.799 -2.485 -0.015", "H 0.578 -2.742 3.846", "H 0.631 -1.357 3.160"], "intermediate 1": ["O -0.381 -1.325 0.922", "Si -0.586 0.303 1.294", "O 0.068 0.696 -0.432", "O 0.731 1.139 1.860", "Si 1.359 1.452 3.348", "O -2.004 1.061 0.940", "F -1.133 -0.070 2.868", "F -1.148 -0.076 -2.425", "F 2.559 -0.144 -0.906", "O -0.006 -2.328 -2.999", "O 1.473 -2.234 -0.786", "O -2.742 1.840 -1.610", "H -2.190 1.145 -2.053", "H -0.432 0.337 -1.265", "H 0.424 2.256 4.172", "H 1.689 0.198 4.069", "H 2.605 2.228 3.139", "H -2.174 1.410 0.034", "H -0.630 -1.923 1.643", "H 1.030 0.520 -0.572", "H 0.973 -2.339 -1.649", "H -0.470 -1.455 -2.855", "H 0.768 -2.006 -0.119", "H 2.105 -1.147 -0.874", "H 0.499 -2.221 -3.820", "H -2.386 2.684 -1.925"], "intermediate 2": ["O 0.892 1.850 -1.343", "Si 0.775 0.991 0.084", "O 1.307 -0.593 0.150", "O -0.063 1.600 1.372", "Si 0.319 2.383 2.769", "O -0.856 0.366 -0.553", "F 2.275 1.594 0.653", "F -0.986 -1.251 -2.512", "F -0.917 -3.441 -1.754", "O -2.276 -0.964 1.201", "O 0.837 0.331 -3.760", "O -0.272 -2.765 0.861", "H 1.703 2.376 -1.407", "H 2.224 -0.688 0.448", "H 0.915 3.712 2.491", "H -0.944 2.566 3.523", "H 1.263 1.585 3.589", "H 0.193 -0.337 -3.441", "H -1.444 -0.060 0.150", "H -1.618 -1.708 1.212", "H -2.258 -0.588 2.095", "H -0.947 -2.461 -2.113", "H -0.511 -3.140 -0.012", "H 0.915 0.930 -2.990", "H -0.873 -0.258 -1.347", "H 0.346 -2.032 0.636"], "saddle 2": ["O 0.105 -1.913 -0.866", "Si 0.704 -1.953 0.648", "O -0.188 -2.605 1.869", "O 1.858 -0.857 1.027", "Si 3.494 -0.686 1.036", "O -0.618 -0.176 1.092", "F 1.665 -3.290 0.463", "F -1.890 3.363 -0.704", "F -2.717 1.551 -1.859", "O -3.103 -0.326 -0.016", "O -0.268 0.408 -2.167", "O 0.415 2.116 -0.033", "H -0.124 -1.045 -1.295", "H -0.830 -2.003 2.272", "H 4.062 -1.034 -0.290", "H 4.102 -1.556 2.072", "H 3.792 0.732 1.345", "H -1.523 -0.229 0.689", "H -0.339 2.726 -0.196", "H -2.295 2.533 -1.247", "H -3.199 -1.177 -0.471", "H -3.030 0.345 -0.739", "H -1.189 0.752 -2.157", "H 0.196 1.011 -1.551", "H -0.218 0.659 0.753", "H 1.137 2.654 0.325"], "the products' complex": ["O -0.312 -1.971 -0.594", "Si 0.569 -1.841 0.756", "O -0.340 -1.829 2.086", "O 1.570 -0.558 0.679", "Si 3.032 -0.027 0.096", "O -2.115 0.130 2.125", "F 1.501 -3.147 0.902", "F -0.564 3.032 -0.631", "F -1.547 1.469 -2.002", "O -2.781 -0.423 -0.507", "O 0.123 -0.468 -2.689", "O 0.034 1.830 1.728", "H -0.072 -1.428 -1.410", "H -1.055 -1.123 2.165", "H 4.095 -0.982 0.488", "H 3.279 1.302 0.693", "H 2.965 0.078 -1.380", "H -2.468 0.013 1.209", "H -0.153 2.291 0.880", "H -1.023 2.311 -1.273", "H -2.092 -1.114 -0.552", "H -2.405 0.306 -1.053", "H -0.455 0.310 -2.481", "H 1.023 -0.111 -2.749", "H -1.442 0.847 2.035", "H 0.633 1.104 1.480"], "saddle 3": ["O -1.440 1.909 2.314", "Si -0.687 0.712 1.474", "O -1.663 -0.307 0.598", "O -0.268 -0.310 2.702", "Si 0.976 -1.236 3.229", "O 0.818 1.038 0.858", "F -1.249 2.073 -0.244", "F 1.727 1.075 -2.818", "F -1.415 -1.199 -3.024", "O -0.621 1.373 -2.604", "O 2.001 -0.856 -0.876", "O -0.389 -2.085 -1.064", "H -1.770 2.604 1.723", "H -2.101 0.165 -0.130", "H 1.426 -2.168 2.164", "H 2.126 -0.393 3.643", "H 0.503 -2.018 4.395", "H 1.713 -0.270 -0.144", "H 0.782 1.702 0.150", "H -1.010 0.484 -2.762", "H -0.881 1.647 -1.665", "H 0.679 1.224 -2.712", "H 0.539 -1.712 -1.037", "H 2.018 -0.247 -1.644", "H -0.953 -1.620 -2.172", "H -0.861 -1.585 -0.354"], "intermediate 3": ["O -1.393 1.795 2.327", "Si -0.725 0.622 1.336", "O -1.713 -0.598 0.696", "O -0.273 -0.358 2.680", "Si 1.115 -0.718 3.449", "O 0.880 0.755 0.823", "F -1.205 1.590 -0.084", "F 1.895 0.977 -2.804", "F -1.592 -0.737 -3.464", "O -0.436 1.531 -2.642", "O 1.735 -1.175 -1.043", "O -0.825 -1.839 -1.522", "H -1.781 2.534 1.837", "H -1.759 -1.353 1.303", "H 1.868 0.498 3.861", "H 0.781 -1.487 4.677", "H 2.020 -1.557 2.618", "H 1.522 -0.627 -0.256", "H 1.012 1.401 0.114", "H -0.922 0.760 -3.023", "H -0.711 1.564 -1.694", "H 0.892 1.229 -2.728", "H 0.155 -1.664 -1.420", "H 1.930 -0.505 -1.730", "H -1.243 -1.261 -2.576", "H -1.228 -1.378 -0.735"], "saddle 4": ["O 1.209 -0.749 1.315", "Si 0.995 0.664 0.435", "O 1.806 0.930 -0.978", "O -0.177 1.727 0.945", "Si -0.203 3.013 1.971", "O -0.368 -0.239 -0.503", "F 2.220 1.465 1.320", "F -1.524 1.114 -2.230", "F 0.189 -2.160 -1.744", "O -0.045 -3.178 0.892", "O 0.938 -0.135 -3.427", "O -2.148 -1.380 1.144", "H 1.902 -0.688 1.988", "H 1.458 0.572 -1.825", "H 0.673 4.111 1.491", "H -1.602 3.503 2.019", "H 0.215 2.622 3.341", "H 0.093 0.338 -3.509", "H -1.096 -0.550 0.108", "H -0.006 -3.151 -0.083", "H 0.476 -2.378 1.139", "H -1.077 0.590 -1.517", "H -2.972 -1.646 0.709", "H 0.690 -0.989 -3.013", "H -0.074 -1.221 -1.120", "H -1.572 -2.182 1.129"]}, "run_times": ["search by a learned potential (OrbMol-v2) plus a model of solvation (26 atoms): 943 s on 32 vCPUs (Intel Xeon).", "convergence of saddles, with the descents to their ends, by B3LYP-D4 in C-PCM water, in PySCF, 6 runs (26 atoms): 317 to 754 s each on 8 vCPUs (AMD EPYC, Intel Xeon).", "relaxation of the lowest candidates by B3LYP-D4 in C-PCM water, in PySCF, 7 runs (26 atoms): 93 to 650 s each on 8 vCPUs (AMD EPYC, Intel Xeon).", "vibrations by B3LYP-D4 in C-PCM water, in PySCF, 10 runs (26 atoms): 739 to 1,189 s each on 16 vCPUs (AMD EPYC, Intel Xeon).", "def2-TZVPD single points in PySCF, in four functionals in SMD water, and in ωB97M-V also in C-PCM and a vacuum, 17 runs (2 to 26 atoms): 11 to 1,201 s each on 4 vCPUs (AMD EPYC, Intel Xeon).", "search by a learned potential (OrbMol-v2) plus a model of solvation, 3 runs (11 to 14 atoms): 74 to 416 s each on 16 vCPUs (AMD EPYC).", "relaxation of the lowest candidates by B3LYP-D4 in C-PCM water, in PySCF, 5 runs (2 to 14 atoms): 12 to 236 s each on 4 vCPUs (AMD EPYC).", "vibrations by B3LYP-D4 in C-PCM water, in PySCF, 5 runs (2 to 14 atoms): 7 to 245 s each on 4 vCPUs (AMD EPYC).", "search by a learned potential (OrbMol-v2) plus a model of solvation, 2 runs (2 to 3 atoms): 10 to 11 s each on 4 vCPUs (AMD EPYC)."]}